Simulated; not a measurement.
{"formula": "Sr2CaTeO6", "space_group": "P2_1/c", "property": "effective masses", "method": {"name": "r²SCAN without spin–orbit coupling or phonons, as the bare bands' conductivity masses, averaged over each edge's carriers at 300 K", "program": "The DFT code and BoltzTraP2 26.3.1"}, "notes": ["A carrier's mass is the harmonic mean over directions.", "The distance to the next band is the least at one k-point, among the states within 0.1 eV of the edge.", "Coordinates of k are in the reciprocal axes of the conventional cell.", "The remaining notes are on the crystal's structure and ground state.", "The gap in r²SCAN is typically 20 to 30% too narrow, by our tests."], "caution": "Some of these results are doubtful; see the notes after them.", "values": {"electron_mass_mₑ": 0.55, "electron_masses_by_direction_mₑ": {"along b": 0.52, "at 20° from the normal to the bc plane": 0.56, "at 20° from c": 0.57}, "electron_density_of_states_mass_mₑ": 0.53, "effective_density_of_conduction_states_at_300_K_per_cm3": 9.7e+18, "conduction_bottom_at": "Γ", "distance_to_the_next_conduction_band_eV": 0.3, "hole_mass_mₑ": 9.3, "hole_masses_by_direction_mₑ": {"at 23° from a": 7.4, "along b": 9.6, "at 23° from the normal to the ab plane": 12}, "hole_density_of_states_mass_mₑ": 15, "effective_density_of_valence_states_at_300_K_per_cm3": 1.4e+21, "valence_top_at": "zone-boundary point k = (0.5, 0, 0)", "distance_to_the_next_valence_band_eV": 0.0}, "structure": {"cell": {"a": 5.794, "b": 5.858, "c": 10.038, "beta": 125.04}, "sites": [["Sr", "4e", 0.2579, 0.0366, 0.7498], ["Ca", "2a", 0, 0, 0], ["Te", "2d", 0.5, 0, 0.5], ["O", "4e", 0.1958, 0.0227, 0.2723], ["O", "4e", 0.2725, 0.6921, 0.0379], ["O", "4e", 0.3557, 0.2338, 0.0434]], "relaxed_in": "r²SCAN", "starting_structure": "a measured one from the Crystallography Open Database"}, "ground_state": {"method": "r²SCAN", "program": "dft", "energy_above_hull_meV_per_atom": 0, "magnetic_order": "none"}, "notes_on_the_results": {"on_the_method": {"known_error": "We have no test on bands as narrow as its holes', whose masses depend strongly on the functional, and whose real carriers often hop as small polarons, while in our tests the electrons' masses of 12 semiconductors were 8% off HSE06's."}}, "run_times": {"this_property": ["r²SCAN single point with band energies, 5 runs (20 atoms, 36 k-points): from 12 s (bands at 63 k-points) to 56 s (bands at 320 k-points) on 16 vCPUs, summing to 2.7 min.", "BoltzTraP2, band interpolation and Boltzmann transport (20 atoms, 8 bands, 573 irreducible k-points): 7 s on 4 vCPUs (AMD EPYC).", "Together these used 44 vCPU-minutes."]}}